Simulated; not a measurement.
{"series": "Ions by the loss of SH from Te(SH)X, in the gas", "what_changes": "the ligand X", "about": "These values are gathered from the members' own records, and the series may have further members that aren't given here. A pair of members is compared in the methods that have both. The methods disagree on it if two put it in opposite orders, each by more than any stated margin, and it's otherwise too close to tell if one is within that margin. Signs are counted likewise. A percentage is null where the mean size is within the margin. Agreement between methods doesn't show that they're right.", "quantities": [{"quantity": "the threshold at 0 K of dissociative attachment, with the electron on what is lost, in eV", "methods_and_checks": ["A threshold is the least energy that an electron has to bring for the parts at rest, with no barrier or resonance calculated, and a negative one means that the step gives out energy. Single points in PySCF, in a triple-zeta basis with diffuse functions (quadruple zeta for CCSD(T)), on ωB97X-D3(BJ) structures, with a shared spin–orbit shift and, unless the value is vertical, zero-point energy. A member may never have been made. Each ion has the lowest form that any start reached. Other isomers weren't searched for, and may lie lower. Thresholds of attachment aren't checked against measurements."], "members": [{"member": "e⁻ + TeH(SH) → TeH + SH⁻ (X = H)", "ωB97M-V": -0.18, "PBE0-D3(BJ)": -0.03, "r²SCAN-D4": -0.12, "B2GP-PLYP-D3(BJ)": -0.12, "CCSD(T)": -0.18}, {"member": "e⁻ + TeMe(SH) → TeMe + SH⁻ (X = Me)", "ωB97M-V": -0.09, "PBE0-D3(BJ)": 0.06, "r²SCAN-D4": -0.03, "B2GP-PLYP-D3(BJ)": -0.02, "CCSD(T)": -0.08}, {"member": "e⁻ + TeCl(SH) → TeCl + SH⁻ (X = Cl)", "ωB97M-V": -0.08, "PBE0-D3(BJ)": 0.09, "r²SCAN-D4": 0.02, "B2GP-PLYP-D3(BJ)": 0.0, "CCSD(T)": -0.07}, {"member": "e⁻ + Te(SH)2 → Te(SH) + SH⁻ (X = SH, sulfanyl)", "ωB97M-V": -0.12, "PBE0-D3(BJ)": 0.02, "r²SCAN-D4": -0.07, "B2GP-PLYP-D3(BJ)": -0.04, "CCSD(T)": -0.11}], "agreement": {"margin": 0.05, "all methods": {"on_each_member's_sign": {"agree": 0, "disagree": 2, "too_close_to_tell": 2}, "on_each_pair's_order": {"agree": 2, "disagree": 0, "too_close_to_tell": 4}}, "PBE0-D3(BJ) against ωB97M-V": {"on_each_member's_sign": {"agree": 0, "disagree": 2, "too_close_to_tell": 2}, "on_each_pair's_order": {"agree": 2, "disagree": 0, "too_close_to_tell": 4}, "mean_difference": 0.152, "mean_absolute_difference_as_percent_of_the_mean_size": 129.8, "mean_absolute_difference_in_changes_between_members_as_percent_of_their_mean_size": 27.3}, "r²SCAN-D4 against ωB97M-V": {"on_each_member's_sign": {"agree": 2, "disagree": 0, "too_close_to_tell": 2}, "on_each_pair's_order": {"agree": 2, "disagree": 0, "too_close_to_tell": 4}, "mean_difference": 0.0675, "mean_absolute_difference_as_percent_of_the_mean_size": 57.4, "mean_absolute_difference_in_changes_between_members_as_percent_of_their_mean_size": 45.5}, "B2GP-PLYP-D3(BJ) against ωB97M-V": {"on_each_member's_sign": {"agree": 1, "disagree": 0, "too_close_to_tell": 3}, "on_each_pair's_order": {"agree": 3, "disagree": 0, "too_close_to_tell": 3}, "mean_difference": 0.0725, "mean_absolute_difference_as_percent_of_the_mean_size": 61.7, "mean_absolute_difference_in_changes_between_members_as_percent_of_their_mean_size": 21.2}, "CCSD(T) against ωB97M-V": {"on_each_member's_sign": {"agree": 4, "disagree": 0}, "on_each_pair's_order": {"agree": 3, "disagree": 0, "too_close_to_tell": 3}, "mean_difference": 0.0075, "mean_absolute_difference_as_percent_of_the_mean_size": 6.4, "mean_absolute_difference_in_changes_between_members_as_percent_of_their_mean_size": 9.1}}}, {"quantity": "the threshold at 0 K of dissociative ionisation, in eV", "methods_and_checks": ["A threshold is the least energy that an electron has to bring for the parts at rest, with no barrier or resonance calculated, and a negative one means that the step gives out energy. Single points in PySCF, in a triple-zeta basis with diffuse functions (quadruple zeta for CCSD(T)), on ωB97X-D3(BJ) structures, with a shared spin–orbit shift and, unless the value is vertical, zero-point energy. A member may never have been made. Each ion has the lowest form that any start reached. Other isomers weren't searched for, and may lie lower. The check that follows covers only the members that are marked as within it. On 16 measured thresholds of dissociative ionisation (of halomethanes, three hydrides and three carbonyls), ωB97M-V is off by a mean of 0.25 eV (2.1%), which passes the limit of 3% that was set beforehand, as do its trends."], "members": [{"member": "e⁻ + TeH(SH) → TeH⁺ + SH + 2 e⁻ (X = H)", "ωB97M-V": 11.15, "PBE0-D3(BJ)": 11.22, "r²SCAN-D4": 11.15, "B2GP-PLYP-D3(BJ)": 11.04, "CCSD(T)": 11.06}, {"member": "e⁻ + TeMe(SH) → TeMe⁺ + SH + 2 e⁻ (X = Me)", "ωB97M-V": 10.54, "PBE0-D3(BJ)": 10.57, "r²SCAN-D4": 10.49, "B2GP-PLYP-D3(BJ)": 10.46, "CCSD(T)": 10.5}, {"member": "e⁻ + TeCl(SH) → TeCl⁺ + SH + 2 e⁻ (X = Cl)", "ωB97M-V": 11.07, "PBE0-D3(BJ)": 11.11, "r²SCAN-D4": 11.01, "B2GP-PLYP-D3(BJ)": 10.99, "CCSD(T)": 11.03}, {"member": "e⁻ + Te(SH)2 → Te(SH)⁺ + SH + 2 e⁻ (X = SH, sulfanyl)", "note": "The singlet of Te(SH)⁺ lies too close to its triplet to be sure of its spin.", "ωB97M-V": 10.69, "PBE0-D3(BJ)": 10.72, "r²SCAN-D4": 10.61, "B2GP-PLYP-D3(BJ)": 10.6, "CCSD(T)": 10.65}], "agreement": {"margin": 0.05, "all methods": {"on_each_member's_sign": {"agree": 4, "disagree": 0}, "on_each_pair's_order": {"agree": 5, "disagree": 0, "too_close_to_tell": 1}}, "PBE0-D3(BJ) against ωB97M-V": {"on_each_member's_sign": {"agree": 4, "disagree": 0}, "on_each_pair's_order": {"agree": 6, "disagree": 0}, "mean_difference": 0.0425, "mean_absolute_difference_as_percent_of_the_mean_size": 0.4, "mean_absolute_difference_in_changes_between_members_as_percent_of_their_mean_size": 5.9}, "r²SCAN-D4 against ωB97M-V": {"on_each_member's_sign": {"agree": 4, "disagree": 0}, "on_each_pair's_order": {"agree": 6, "disagree": 0}, "mean_difference": -0.0475, "mean_absolute_difference_as_percent_of_the_mean_size": 0.4, "mean_absolute_difference_in_changes_between_members_as_percent_of_their_mean_size": 11.3}, "B2GP-PLYP-D3(BJ) against ωB97M-V": {"on_each_member's_sign": {"agree": 4, "disagree": 0}, "on_each_pair's_order": {"agree": 5, "disagree": 0, "too_close_to_tell": 1}, "mean_difference": -0.09, "mean_absolute_difference_as_percent_of_the_mean_size": 0.8, "mean_absolute_difference_in_changes_between_members_as_percent_of_their_mean_size": 4.5}, "CCSD(T) against ωB97M-V": {"on_each_member's_sign": {"agree": 4, "disagree": 0}, "on_each_pair's_order": {"agree": 5, "disagree": 0, "too_close_to_tell": 1}, "mean_difference": -0.0525, "mean_absolute_difference_as_percent_of_the_mean_size": 0.5, "mean_absolute_difference_in_changes_between_members_as_percent_of_their_mean_size": 6.8}}}, {"quantity": "the threshold at 0 K of dissociative attachment, with the electron on what remains, in eV", "methods_and_checks": ["A threshold is the least energy that an electron has to bring for the parts at rest, with no barrier or resonance calculated, and a negative one means that the step gives out energy. Single points in PySCF, in a triple-zeta basis with diffuse functions (quadruple zeta for CCSD(T)), on ωB97X-D3(BJ) structures, with a shared spin–orbit shift and, unless the value is vertical, zero-point energy. A member may never have been made. Each ion has the lowest form that any start reached. Other isomers weren't searched for, and may lie lower. Thresholds of attachment aren't checked against measurements."], "members": [{"member": "e⁻ + TeH(SH) → TeH⁻ + SH (X = H)", "ωB97M-V": 0.11, "PBE0-D3(BJ)": 0.18, "r²SCAN-D4": 0.1, "B2GP-PLYP-D3(BJ)": 0.12, "CCSD(T)": 0.07}, {"member": "e⁻ + TeMe(SH) → TeMe⁻ + SH (X = Me)", "ωB97M-V": 0.56, "PBE0-D3(BJ)": 0.64, "r²SCAN-D4": 0.57, "B2GP-PLYP-D3(BJ)": 0.56, "CCSD(T)": 0.5}, {"member": "e⁻ + TeCl(SH) → TeCl⁻ + SH (X = Cl)", "ωB97M-V": -0.12, "PBE0-D3(BJ)": 0.02, "r²SCAN-D4": -0.01, "B2GP-PLYP-D3(BJ)": -0.09, "CCSD(T)": -0.14}, {"member": "e⁻ + Te(SH)2 → Te(SH)⁻ + SH (X = SH, sulfanyl)", "ωB97M-V": 0.15, "PBE0-D3(BJ)": 0.27, "r²SCAN-D4": 0.22, "B2GP-PLYP-D3(BJ)": 0.17, "CCSD(T)": 0.1}], "agreement": {"margin": 0.05, "all methods": {"on_each_member's_sign": {"agree": 3, "disagree": 0, "too_close_to_tell": 1}, "on_each_pair's_order": {"agree": 5, "disagree": 0, "too_close_to_tell": 1}}, "PBE0-D3(BJ) against ωB97M-V": {"on_each_member's_sign": {"agree": 3, "disagree": 0, "too_close_to_tell": 1}, "on_each_pair's_order": {"agree": 5, "disagree": 0, "too_close_to_tell": 1}, "mean_difference": 0.102, "mean_absolute_difference_as_percent_of_the_mean_size": 43.6, "mean_absolute_difference_in_changes_between_members_as_percent_of_their_mean_size": 12.0}, "r²SCAN-D4 against ωB97M-V": {"on_each_member's_sign": {"agree": 3, "disagree": 0, "too_close_to_tell": 1}, "on_each_pair's_order": {"agree": 5, "disagree": 0, "too_close_to_tell": 1}, "mean_difference": 0.045, "mean_absolute_difference_as_percent_of_the_mean_size": 21.3, "mean_absolute_difference_in_changes_between_members_as_percent_of_their_mean_size": 20.2}, "B2GP-PLYP-D3(BJ) against ωB97M-V": {"on_each_member's_sign": {"agree": 4, "disagree": 0}, "on_each_pair's_order": {"agree": 5, "disagree": 0, "too_close_to_tell": 1}, "mean_difference": 0.015, "mean_absolute_difference_as_percent_of_the_mean_size": 6.4, "mean_absolute_difference_in_changes_between_members_as_percent_of_their_mean_size": 4.8}, "CCSD(T) against ωB97M-V": {"on_each_member's_sign": {"agree": 4, "disagree": 0}, "on_each_pair's_order": {"agree": 5, "disagree": 0, "too_close_to_tell": 1}, "mean_difference": -0.0425, "mean_absolute_difference_as_percent_of_the_mean_size": 18.1, "mean_absolute_difference_in_changes_between_members_as_percent_of_their_mean_size": 6.3}}}]}